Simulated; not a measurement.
{"formula": "Zr2N2S", "space_group": "P-3m1", "property": "infrared spectrum", "method": {"name": "r²SCAN, from the harmonic vibrations at Γ and the Born charges", "program": "dft", "known_error": "In our tests of r²SCAN on 200 measured infrared and Raman lines of 41 crystals, half of the frequencies were within 1.6% and nine in ten within 7%, soft ones worst, but no intensity was compared with a measurement."}, "notes": ["By symmetry, the optical modes are 2A1g + 2Eg, seen in Raman spectra alone; and 2A2u + 2Eu, seen in infrared spectra alone.", "Only a few kinds of bond are examined in naming a mode's motion, so it may also stretch others.", "The lines are at their harmonic, transverse frequencies. Stability away from Γ wasn't calculated. Intensities are areas, averaged over directions and for a mole of the formula as it's written. A relative one has the largest as 100, and is null where symmetry forbids the line. Brackets give the direction of the field that is absorbed. Only the main shares of the kinetic energy are given.", "The remaining notes are on the crystal's structure and ground state.", "A real form can lie above another if it is made at high pressure or temperature. DFT can also misrank two forms, as r²SCAN puts rutile above anatase, and hcp Co above bcc."], "values": {"infrared_active_lines": 4, "strongest_line_cm-1": 491, "its_intensity_km_per_mol": 5481, "total_intensity_km_per_mol": 8447, "highest_polar_longitudinal_frequency_cm-1": 690, "lines": [{"frequency_cm-1": 163, "symmetry": "Eg", "relative_intensity": null, "raman_active": true, "kinetic_energy": "Zr 97%"}, {"frequency_cm-1": 183, "symmetry": "Eu (⊥ c)", "relative_intensity": 13, "raman_active": false, "kinetic_energy": "S 86%"}, {"frequency_cm-1": 243, "symmetry": "A2u (∥ c)", "relative_intensity": 20, "raman_active": false, "kinetic_energy": "S 77%, Zr 20%"}, {"frequency_cm-1": 276, "symmetry": "A1g", "relative_intensity": null, "raman_active": true, "kinetic_energy": "Zr 99%"}, {"frequency_cm-1": 491, "symmetry": "Eu (⊥ c)", "relative_intensity": 100, "raman_active": false, "kinetic_energy": "N 88%", "motion": "stretches Zr–N"}, {"frequency_cm-1": 547, "symmetry": "A2u (∥ c)", "relative_intensity": 21, "raman_active": false, "kinetic_energy": "N 85%", "motion": "stretches Zr–N"}, {"frequency_cm-1": 580, "symmetry": "A1g", "relative_intensity": null, "raman_active": true, "kinetic_energy": "N 99%", "motion": "stretches Zr–N"}, {"frequency_cm-1": 587, "symmetry": "Eg", "relative_intensity": null, "raman_active": true, "kinetic_energy": "N 97%", "motion": "stretches Zr–N"}]}, "structure": {"cell": {"a": 3.618, "c": 6.439}, "sites": [["Zr", "2d", "1/3", "2/3", 0.296], ["N", "2d", "1/3", "2/3", 0.6342], ["S", "1a", 0, 0, 0]], "relaxed_in": "r²SCAN", "starting_structure": "a measured one from the Crystallography Open Database"}, "ground_state": {"method": "r²SCAN", "program": "dft", "energy_above_hull_meV_per_atom": 11, "magnetic_order": "none"}, "notes_on_the_results": {"notes": ["The Born charges, as means over directions and each element's atoms, are 5.15 for Zr, −3.78 for N and −2.73 for S.", "The remaining notes are on the crystal's structure and ground state.", "The crystal lies 11 meV per atom above another structure of this formula, a measured one (COD 4124514) in space group P6_3/mmc.", "At its size, the gap in r²SCAN is typically 20 to 40% too narrow, by our tests, and can be under half the real one."]}, "run_times": {"this_property": ["r²SCAN DFPT Γ-point phonons, permittivity and Born charges with their ground state (5 atoms, 243 k-points, further k-points of its own for the field's response): 32 s on 4 vCPUs (AMD EPYC)."]}}